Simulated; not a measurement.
{"formula": "Ta3CrGa2C2", "space_group": "P3m1", "property": "orbital make-up of the electronic states", "method": {"name": "r²SCAN, with Löwdin's projections of the states", "program": "our DFT code", "known_error": "In our tests on 61 crystals, our DFT code and VASP agreed within 0.05 eV on a centre and 1 point on a share nine times in ten, but another choice of orbitals often changes a share by 10 to 60% of itself, and typically moves a centre by 0.1 eV, or by 0.3 for an early metal's d and 0.7 for a metal's p."}, "notes": ["Our DFT code projects the states on free atoms' orbitals, made orthogonal by Löwdin's method, and our own script averages over energy, so counts and shares are approximate.", "A shell's centre is the mean energy of the middle 80% of its filled states, over all its element's atoms, and its marks are the means around their 10% and 90% points. Its count includes its share of the bonds, so a formally empty shell has one too.", "Energies are from the Fermi level, and states are counted down to −17 eV. A shell may have gaps between its marks, so its centre is a mean and needn't be a level. Weight in a distant band can pull a mark far out, and the centre too.", "Densities of states are of both spins, and are converged to about 5%, except beside narrow peaks and in dips. Those at the Fermi level are averaged over about 0.1 eV, so beside a steep edge they take in its tail.", "The rest of the states lies in shells that aren't named, such as most elements' outer s, or in no orbital, as between the atoms. Most metals' empty p shells aren't projected on, so their neighbours' counts and shares take in part of that weight.", "These states are calculated without spin–orbit coupling, which would split Ta 5d.", "The remaining notes are on the crystal's structure and ground state.", "r²SCAN puts the magnetic metals Cr, Fe and Co too low in energy beside many of their compounds, so one that has been made can seem unstable, most of all where that element is among its competing phases.", "r²SCAN can give a metal moments that are too large, or that the real one lacks, and can choose the wrong order."], "caution": "The crystal's structure or ground state is in some doubt; see the notes after the results.", "structure": {"cell": {"a": 3.077, "c": 13.363}, "sites": [["Ta", "1a", 0, 0, 0], ["Ta", "1a", 0, 0, 0.3252], ["Ta", "1b", "1/3", "2/3", 0.5112], ["Cr", "1b", "1/3", "2/3", 0.8312], ["Ga", "1a", 0, 0, 0.6758], ["Ga", "1b", "1/3", "2/3", 0.1622], ["C", "1c", "2/3", "1/3", 0.4188], ["C", "1c", "2/3", "1/3", 0.9026]], "relaxed_in": "r²SCAN", "starting_structure": "a calculated one from the Open Quantum Materials Database"}, "values": {"filled_shells": {"Ta 5d": {"electrons_per_atom": 3.9, "centre_eV": -3.65, "lower_mark_eV": null, "upper_mark_eV": -0.8}, "Cr 3d": {"electrons_per_atom": 5.0, "centre_eV": -2.58, "lower_mark_eV": -6.1, "upper_mark_eV": -0.6}, "Ga 4s": {"electrons_per_atom": 1.1, "centre_eV": -6.71, "lower_mark_eV": -9.4, "upper_mark_eV": -3.4}, "Ga 4p": {"electrons_per_atom": 2.2, "centre_eV": -3.46, "lower_mark_eV": -8.0, "upper_mark_eV": -1.3}, "C 2p": {"electrons_per_atom": 3.3, "centre_eV": -5.11, "lower_mark_eV": -6.9, "upper_mark_eV": -3.1}}, "states_at_the_fermi_level_per_eV_per_atom": 0.36, "mean_states_per_eV_per_atom_in_ranges_from_the_fermi_level": {"−1.5 to 0 eV": 0.37, "−0.3 to 0 eV": 0.33, "0 to 0.3 eV": 0.37, "0 to 1.5 eV": 0.46}, "shares_at_the_fermi_level_percent": {"Ta 5d": 63, "Cr 3d": 22, "Ga 4p": 8, "C 2p": 4, "Ga 4s": 1, "the rest": 3}, "states_at_the_fermi_level_per_eV_per_atom_of_its_element": {"Ta 5d": 0.59, "Cr 3d": 0.63, "Ga 4s": 0.008, "Ga 4p": 0.11, "C 2p": 0.061}}, "ground_state": {"method": "r²SCAN", "program": "our DFT code", "energy_above_hull_meV_per_atom": 65, "magnetic_order": "antiferromagnetic", "kind_of_order_is_decided_in_this_method": false}, "notes_on_the_results": {"notes": ["Part of Ta 5d lies far down, among the s bands, which pull its lower mark down to −8.7 eV, so that isn't given as a value.", "Within 1.5 eV of the Fermi level the density of states, per eV and atom and averaged over about 0.1 eV, is highest (0.66) at +1.35 eV. Within 1.5 eV of the Fermi level it is lowest (0.32) at −0.15 eV.", "The remaining notes are on the crystal's structure and ground state.", "The magnetic order is undecided, since the lowest states are too close to rank with confidence."]}, "run_times": {"this_property": ["Our DFT code, r²SCAN single point with density of states (16 atoms, 507 k-points, 1,875-point k-mesh for the density of states, spin-polarised): 2.4 min on 16 vCPUs (AMD EPYC)."]}}